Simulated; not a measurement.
{"formula": "Sr3RhIn3Sn2", "space_group": "P-62m", "property": "plasma frequency and Fermi velocity", "method": {"name": "r²SCAN", "program": "The DFT code and BoltzTraP2 26.3.1", "known_error": "In our tests on 28 metals, its plasma frequencies missed the measured ones by 13% in the median and were mostly too high, most of all in the magnets Fe and FeSn, at 1.7 and 2.6 times the measured."}, "notes": ["BoltzTraP2 interpolated the bands from 190 irreducible k-points. The sums over the Fermi surface are at 300 K, without spin–orbit coupling. The plasma frequency is Drude's, unscreened. All electrons are taken to have one mean free path λ, which isn't calculated. Correlations that make electrons heavier are left out."], "structure": {"cell": {"a": 7.746, "c": 4.785}, "sites": [["Sr", "3f", 0.4001, 0, 0], ["Rh", "1a", 0, 0, 0], ["In", "3g", 0.7733, 0, 0.5], ["Sn", "2d", "1/3", "2/3", 0.5]], "relaxed_in": "r²SCAN", "starting_structure": "a calculated one from the Alexandria database"}, "values": {"plasma_frequency_eV": 3.26, "rms_fermi_velocity_1e5_m_per_s": 3.89, "resistivity_times_mean_free_path_1e-16_ohm_m2": 21.6, "lowest_plasma_frequency_eV": 2.64, "highest_plasma_frequency_eV": 3.53, "resistivity_times_mean_free_path_along_best_axis_1e-16_ohm_m2": 19.8, "resistivity_times_mean_free_path_along_worst_axis_1e-16_ohm_m2": 26.7}, "ground_state": {"method": "r²SCAN", "program": "dft", "energy_above_hull_meV_per_atom": 69, "magnetic_order": "none"}, "notes_on_the_results": {"notes": ["The plasma frequency is 3.53 eV in the ab plane and 2.64 along c, with a root mean square of 3.26. On their own k-mesh, these sums have 0.74 states per eV and atom at the Fermi level.", "The resistivity times λ is 19.8 × 10⁻¹⁶ Ω m² in the ab plane and 26.7 along c, with a harmonic mean of 21.6."]}, "run_times": {"this_property": ["r²SCAN single point with band energies (9 atoms, 200 k-points, bands at 42 k-points): 26 s on 4 vCPUs (AMD EPYC).", "r²SCAN single point with band energies, 4 runs (9 atoms, 200 k-points): from 13 s (bands at 96 k-points) to 24 s (bands at 320 k-points) on 16 vCPUs (AMD EPYC), summing to 73 s.", "BoltzTraP2, band interpolation and Boltzmann transport, 3 runs (9 atoms, 6 bands): from 5 s (42 irreducible k-points) to 5 s (190 irreducible k-points) on 4 vCPUs (AMD EPYC), summing to 15 s.", "Together these used 22 vCPU-minutes."]}}